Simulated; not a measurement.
{"formula": "SrNiPdSb2", "space_group": "P4/nmm", "property": "Mössbauer parameters", "of": {"nucleus": "121Sb"}, "method": {"name": "r²SCAN", "program": "dft", "known_error": "In our tests its isomer shifts missed 16 measured ones by 0.5 mm/s on average, and its quadrupole couplings missed 83 measured ones of various elements, three of them Sb's, by 10% in the median."}, "notes": ["The parameters are for atoms at rest. Velocities are for the γ ray of 37.13 keV. The coupling is eQVzz, for the ground level's tabulated quadrupole moment Q of −543 mb (Stone, IAEA, INDC(NDS)-0833, 2021). A site's number counts its element's sites in the structure's order.", "The isomer shift is against InSb, from the density at the nucleus by a straight line that is fitted to the measured shifts of 16 sites. In our tests that line put InSb itself at +0.47 mm/s, and not at zero. How well it ranks similar crystals hasn't been tested.", "Spin–orbit coupling is left out, which can move the gradients at and beside Sb. In our tests it moved some heavy elements' by next to nothing, and Bi's in Bi₂Se₃ by over half."], "structure": {"origin_choice": 2, "cell": {"a": 4.549, "c": 10.745}, "sites": [["Sr", "2c", 0.25, 0.25, 0.2358], ["Ni", "2a", 0.75, 0.25, 0], ["Pd", "2c", 0.25, 0.25, 0.6387], ["Sb", "2b", 0.75, 0.25, 0.5], ["Sb", "2c", 0.25, 0.25, 0.8882]], "relaxed_in": "r²SCAN", "starting_structure": "a calculated one from the Open Quantum Materials Database"}, "values": {"sites": {"Sb1": {"isomer_shift_mm_per_s": -0.94, "quadrupole_coupling_mm_per_s": 9.54, "Vzz_1e21_V_per_m2": -21.8, "asymmetry": 0, "Vzz_axis": "along c"}, "Sb2": {"isomer_shift_mm_per_s": 1.84, "quadrupole_coupling_mm_per_s": -1.55, "Vzz_1e21_V_per_m2": 3.55, "asymmetry": 0, "Vzz_axis": "along c (towards a neighbouring Pd)"}}, "mean_isomer_shift_mm_per_s": 0.45}, "ground_state": {"method": "r²SCAN", "program": "dft", "energy_above_hull_meV_per_atom": 31, "magnetic_order": "none"}, "notes_on_the_results": {"notes": ["By Löwdin's projections, Sb1's valence shell holds 1.63 s and 3.36 p electrons, of which the p orbital along the axis of Vzz holds 1.30 electrons, and the two across it 1.03 each on average; Sb2's valence shell holds 1.52 s and 3.75 p electrons, of which the p orbital along the axis of Vzz holds 1.22 electrons, and the two across it 1.26 each on average. These counts move charge from anions to cations, so they compare only between sites with like neighbours, and to about 0.03 electron. In our tests such counts followed large changes of a gradient, but not always those of about 10%. In a few test crystals an s electron was worth about −19 mm/s of shift, and a p electron +1."]}, "run_times": {"this_property": ["r²SCAN single point with electric field gradients (10 atoms, 1,800 k-points): 25 s on 16 vCPUs (AMD EPYC).", "r²SCAN single point with electric field gradients (10 atoms, 784 k-points): 38 s on 4 vCPUs (AMD EPYC).", "r²SCAN single point (10 atoms, 384 k-points): 32 s on 4 vCPUs (AMD EPYC).", "Together these used 11 vCPU-minutes."]}}